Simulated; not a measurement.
{"material": "amorphous HfSiO₄", "defect": "interstitial Ag", "method": "These results are calculated by density functional theory, in the hybrid HSE06 unless a key names another functional. The film is modelled by 6 periodic cells, with no surface, which were chosen from 8 for a low energy, a wide gap and few dangling bonds. First the learned potential PET-MAD-S 1.6 quenched them from the melt at about 70 K/ps, with springs to keep hot anions from pairing. r²SCAN then aged each by keeping whichever of over 100 local disturbances lowered it, and r²SCAN+rVV10 relaxed it to zero stress. Plain r²SCAN then relaxed its atoms once more. Each site is a random hollow of a cell. The film only relaxes about the defect, and isn't melted or annealed with it, so an impurity that was there during growth may be bonded otherwise. The search can move the defect by a bond or more, and to another place at each charge. Our plane-wave PAW DFT code relaxed each charge at fixed volume and spin, first in r²SCAN (500 eV) from distorted starts and from the neighbouring charges' structures, and then in HSE06 (450 eV) from the best of those, and at some sites also from the bond that two holes make in the cell with nothing added, at Γ. Spin–orbit coupling and zero-point motion are left out. Charged cells have Kumagai and Oba's correction, and vertical levels that of Gake et al., both in our own code, with the film's dielectric constants from perturbation theory in r²SCAN, at Γ in one to three of its cells. A carrier that is trapped away from the defect gets a point charge of its own, even in a neutral cell. Where such a neutral has one pair and no spin, the defect's point charge is shifted by the dipole of the ions' moves. With a distant carrier the correction is rough, and can be off by more than the error stated below.", "known_error": "In our tests, mostly on vacancies, H and main-group guests in oxides and nitrides, a site's thermodynamic level in HSE06 moved by 0.05 eV in VASP at the same structures (root mean square), by 0.2 in a cell four times as large, and by 0.2 with 60% more starts, which moved a mean of six sites by 0.1. Most hardly moved, and a few by 1 eV or more. Those starts moved HSE06's vertical levels by 0.4 eV, and formation energies in both HSE06 and r²SCAN by 0.2, apart from two sites in Si₃N₄. Where we compared them, HSE06's gaps of such cells lay from about 1.5 eV under measured ones (SiO₂ and AlN) to about 1 over (Nb₂O₅), so whether a level near an edge is in a real film's gap isn't settled.", "check_against_measurements": "In HSE06, eleven vertical levels in amorphous oxides were 0.9 eV from measured absorption, photoemission and detrapping energies (root mean square), which misses our bar of 0.6, though an absorption also has the attraction that these leave out. The error in a change was 1.2 eV, against 2.1 for predicting none. HSE06's thermodynamic levels in two silicate glasses failed against redox potentials in melts: under 80% of pairs were in order, and changes were worse than predicting none. A melt compensates each charge and these cells don't, and the errors follow the defect's charge, by about 1 eV for each unit.", "definitions": "A level is the Fermi level at which two relaxed charges are equal in energy, whatever barrier lies between them. A vertical level keeps the atoms of its first charge, and has no attraction between electron and hole. Each method's edges are its own highest filled and lowest empty levels of the same cell with nothing added. They can be tail states, and they and the film's own traps can lie on the miscoordinated atoms that a fast quench leaves. U is the level at which a charge gains an electron less that at which it loses one. It is given only at sites where every carrier is on or beside the defect, and the spin on the Ag changes in both steps with no bond between anions made or broken, so its mean needn't be the difference of the mean levels. A carrier counts as spread if under about half of it lies in a sphere of 15 atoms' volume. So small a cell can't hold a shallow, hydrogen-like state. A state with no unpaired electron is spin-restricted. Each method has its own state of each charge, which is the lowest that it found before any correction, except that one with a spread carrier has to be 0.7 eV lower to count, and one with a carrier trapped elsewhere 0.5 eV. Charges that weren't tried can be lower, as the film itself can trap further carriers. A bond is any contact within 0.45 Å of the covalent radii's sum that no third atom bridges at over 80°. But two cations, or two anions, that have two N or O neighbours in common count as bonded only if they share a filled orbital near the gap. Formation energies have the Fermi level at the method's own valence edge, and exchange atoms with fcc Ag. They leave out what the glass itself gained, where undoing the defect shows a gain. If the Ag held all the change, its formal valence would be the charge. An atom's spin or share is that in its Voronoi cell. Where a state lists contacts between the film's cations, two that have an N or O neighbour in common appear only if they share a filled orbital near the gap. A real bond can be missing from that list.", "charges_tried": ["+3", "+2", "+1", "0", "−1"], "site": "6 of 6", "place_angstrom": [2.81, 4.4, 1.86], "the_host_cells_atoms_by_number_of_bonds_in_r2scan": {"Hf": {"5": 3, "6": 12, "7": 3}, "O": {"2": 36, "3": 36}, "Si": {"4": 18}}, "structure_before_relaxing_made_from_the_r2scan_host": {"lattice_angstrom": [[11.503, -0.005, 0.246], [-0.005, 11.708, -0.087], [0.246, -0.087, 11.244]], "positions_angstrom": {"Hf1": [4.73, 9.12, 5.4], "Hf2": [11.22, 11.03, 1.56], "Hf3": [3.26, 10.63, 8.06], "Hf4": [6.1, 2.56, 10.02], "Hf5": [11.15, 4.14, 5.41], "Hf6": [0.31, 0.24, 9.45], "Hf7": [7.0, 9.18, 3.42], "Hf8": [7.96, 3.81, 1.02], "Hf9": [5.01, 0.48, 4.88], "Hf10": [8.44, 10.36, 5.98], "Hf11": [10.75, 2.57, 1.66], "Hf12": [3.76, 6.9, 3.51], "Hf13": [0.2, 5.58, 2.58], "Hf14": [6.19, 4.19, 4.73], "Hf15": [1.15, 3.53, 7.86], "Hf16": [9.31, 4.44, 9.1], "Hf17": [8.78, 1.14, 3.91], "Hf18": [2.84, 3.65, 4.81], "O19": [5.08, 11.12, 8.54], "O20": [7.39, 2.62, 5.31], "O21": [8.07, 10.08, 10.47], "O22": [9.92, 3.2, 11.4], "O23": [4.56, 1.51, 2.3], "O24": [4.51, 2.45, 4.93], "O25": [8.38, 10.76, 4.04], "O26": [1.13, 10.72, 4.95], "O27": [1.14, 11.14, 7.56], "O28": [5.47, 7.88, 3.83], "O29": [8.85, 7.53, 6.06], "O30": [4.18, 7.17, 1.52], "O31": [2.45, 2.82, 10.64], "O32": [10.13, 10.99, 9.15], "O33": [10.37, 10.15, 6.42], "O34": [10.85, 6.95, 7.58], "O35": [1.98, 6.53, 2.33], "O36": [0.61, 4.25, 0.92], "O37": [5.68, 4.45, 6.58], "O38": [0.27, 2.0, 8.65], "O39": [9.81, 2.66, 5.28], "O40": [4.0, 8.75, 7.37], "O41": [4.64, 1.43, 10.72], "O42": [2.02, 6.72, 7.61], "O43": [6.63, 2.12, 0.71], "O44": [2.31, 2.56, 3.18], "O45": [0.53, 8.11, 9.31], "O46": [8.84, 2.58, 2.45], "O47": [6.76, 9.24, 5.72], "O48": [8.51, 5.93, 8.13], "O49": [2.34, 0.88, 1.07], "O50": [6.34, 3.58, 2.67], "O51": [1.36, 5.11, 4.4], "O52": [9.48, 10.23, 1.32], "O53": [10.56, 0.79, 2.93], "O54": [6.78, 1.02, 3.3], "O55": [6.97, 9.44, 1.51], "O56": [10.72, 6.71, 1.57], "O57": [3.85, 10.98, 6.02], "O58": [3.78, 7.14, 5.62], "O59": [7.65, 5.52, 4.67], "O60": [10.01, 5.72, 10.44], "O61": [7.64, 3.94, 10.27], "O62": [2.98, 5.41, 11.24], "O63": [4.44, 6.16, 8.07], "O64": [8.8, 0.68, 6.1], "O65": [1.87, 8.01, 0.22], "O66": [6.29, 0.24, 6.39], "O67": [1.07, 8.8, 6.71], "O68": [2.98, 0.01, 3.55], "O69": [2.47, 0.39, 9.62], "O70": [3.12, 4.03, 7.05], "O71": [11.27, 0.98, 0.4], "O72": [0.74, 10.19, 10.8], "O73": [3.01, 9.03, 3.99], "O74": [6.84, 1.36, 8.74], "O75": [4.89, 3.74, 9.03], "O76": [7.73, 10.74, 7.99], "O77": [4.26, 5.01, 4.05], "O78": [1.16, 2.95, 5.82], "O79": [8.34, 5.67, 1.42], "O80": [8.46, 7.83, 3.58], "O81": [10.28, 5.95, 4.47], "O82": [1.17, 4.69, 9.47], "O83": [10.96, 4.36, 7.49], "O84": [5.42, 10.47, 3.91], "O85": [8.8, 7.98, 0.19], "O86": [8.98, 8.61, 8.41], "O87": [11.08, 3.72, 3.33], "O88": [8.7, 2.96, 7.78], "O89": [1.09, 10.15, 2.43], "O90": [2.82, 9.36, 9.46], "Si91": [2.98, 1.28, 2.51], "Si92": [8.6, 2.3, 6.36], "Si93": [3.53, 7.18, 7.22], "Si94": [1.56, 8.88, 10.3], "Si95": [0.46, 10.25, 6.33], "Si96": [6.07, 2.03, 2.23], "Si97": [6.41, 0.03, 7.99], "Si98": [2.75, 6.85, 0.89], "Si99": [9.26, 7.24, 7.6], "Si100": [3.07, 1.34, 10.81], "Si101": [0.71, 7.64, 7.78], "Si102": [1.84, 4.31, 10.87], "Si103": [9.43, 6.55, 0.59], "Si104": [4.55, 4.57, 7.71], "Si105": [8.79, 6.67, 4.64], "Si106": [8.82, 10.08, 9.07], "Si107": [8.27, 9.43, 0.6], "Si108": [2.06, 10.32, 3.7], "Ag109": [2.81, 4.4, 1.86]}}, "gap_in_hse06_ev": 5.85, "gap_in_r2scan_ev": 4.68, "levels": [{"charges": "+3/+2", "above_valence_edge_in_hse06_ev": null, "below_conduction_edge_in_hse06_ev": null, "notes_on_hse06": ["Here there is no value, as our model of point charges can't reliably place the carriers of charge +3."]}, {"charges": "+2/+1", "above_valence_edge_in_hse06_ev": 0.67, "below_conduction_edge_in_hse06_ev": 5.19, "above_valence_edge_in_r2scan_ev": 0.05, "notes_on_hse06": ["Here a carrier lies mainly on the film's atoms beyond the defect's first neighbours at charge +2, in a trap that the film has anyway or that the defect made."]}, {"charges": "+1/0", "above_valence_edge_in_hse06_ev": 4.47, "below_conduction_edge_in_hse06_ev": 1.38, "above_valence_edge_in_r2scan_ev": 3.59}, {"charges": "0/−1", "above_valence_edge_in_hse06_ev": 4.2, "below_conduction_edge_in_hse06_ev": 1.65, "above_valence_edge_in_r2scan_ev": 3.29}, {"charges": "+3/+1", "above_valence_edge_in_hse06_ev": null, "below_conduction_edge_in_hse06_ev": null, "notes_on_hse06": ["Here there is no value, as our model of point charges can't reliably place the carriers of charge +3."]}, {"charges": "+1/−1", "above_valence_edge_in_hse06_ev": 4.33, "below_conduction_edge_in_hse06_ev": 1.52, "above_valence_edge_in_r2scan_ev": 3.44}], "vertical_levels": [{"from_charge": "0", "to_charge": "+1", "above_valence_edge_in_hse06_ev": 2.36, "below_conduction_edge_in_hse06_ev": 3.49}, {"from_charge": "0", "to_charge": "−1", "above_valence_edge_in_hse06_ev": 5.28, "below_conduction_edge_in_hse06_ev": 0.58}, {"from_charge": "−1", "to_charge": "0", "above_valence_edge_in_hse06_ev": 3.13, "below_conduction_edge_in_hse06_ev": 2.73}], "u_by_charge_in_hse06_ev": {"0": -0.27}, "states_in_hse06": [{"charge": "+3", "unpaired_electrons": 0, "carriers": "some trapped elsewhere in the film", "lowest_of_the_charges_tried_at_fermi_levels": "unknown, as one charge has no reliable energy", "bonds_of_the_added_Ag": "O at 2.20, O at 2.33 Å", "new_bonds_between_anions": ["O79–O87 at 1.45 Å"], "trapped_pairs": [{"what": "two holes, in a new bond", "mainly_on": [{"atom": "O79", "from_the_added_atom_angstrom": 4.8, "bonds": "O at 1.45, Hf at 2.14, Hf at 2.38 Å"}, {"atom": "O87", "from_the_added_atom_angstrom": 6.3, "bonds": "O at 1.45, Hf at 2.14, Hf at 2.17, Hf at 2.31 Å"}]}], "other_minima": [{"uncorrected_energy_over_this_in_hse06_ev": 0.39, "unpaired_electrons": 0}, {"uncorrected_energy_over_this_in_hse06_ev": 1.37, "unpaired_electrons": 2}, {"uncorrected_energy_over_this_in_hse06_ev": 4.43, "unpaired_electrons": 2}], "unpaired_electrons_tried_in_either_method": [0, 2], "starts": {"HSE06": 6, "r²SCAN": 19}, "largest_force_ev_per_angstrom": 0.02, "relaxed_positions_of_atoms_that_moved_over_0.15_angstrom": {"Hf1": [4.71, 9.3, 5.33], "Hf2": [11.39, 11.0, 1.51], "Hf4": [6.3, 2.59, 9.98], "Hf5": [11.11, 4.04, 5.59], "Hf7": [6.96, 9.43, 3.4], "Hf8": [8.06, 3.81, 1.15], "Hf9": [5.44, 0.7, 5.18], "Hf10": [8.39, 10.47, 6.09], "Hf11": [10.81, 2.51, 1.51], "Hf13": [0.07, 5.62, 2.67], "Hf14": [5.9, 4.09, 4.79], "Hf15": [1.15, 3.37, 8.07], "Hf16": [9.66, 3.89, 9.27], "Hf17": [9.01, 1.0, 3.82], "Hf18": [2.83, 3.68, 4.64], "O19": [5.13, 11.06, 8.78], "O20": [6.85, 2.53, 5.83], "O21": [8.08, 9.56, 10.6], "O22": [10.0, 3.3, 11.28], "O24": [4.47, 2.37, 4.71], "O25": [8.56, 10.71, 4.07], "O28": [5.42, 8.12, 3.52], "O29": [8.67, 7.07, 6.55], "O30": [4.08, 7.07, 1.33], "O31": [2.0, 2.88, 10.53], "O32": [10.06, 10.89, 9.36], "O34": [11.07, 6.79, 7.45], "O36": [0.51, 4.36, 1.04], "O37": [4.41, 4.36, 6.19], "O38": [-0.14, 1.99, 8.74], "O39": [9.44, 2.87, 5.25], "O41": [4.5, 2.02, 10.56], "O42": [2.22, 6.74, 7.42], "O43": [6.67, 2.24, 0.79], "O45": [0.7, 8.07, 9.16], "O46": [8.91, 2.17, 2.15], "O47": [6.85, 9.22, 5.52], "O48": [9.14, 5.74, 8.89], "O49": [2.41, 1.01, 0.92], "O50": [6.43, 3.57, 2.83], "O51": [1.18, 4.97, 4.31], "O52": [9.61, 10.36, 1.23], "O53": [10.83, 0.79, 2.93], "O54": [6.9, 1.16, 3.5], "O55": [6.99, 10.59, 1.73], "O56": [10.38, 7.04, 2.17], "O57": [4.04, 11.17, 6.12], "O58": [4.05, 7.21, 5.51], "O59": [7.43, 5.28, 5.09], "O60": [8.26, 5.74, 12.81], "O61": [7.77, 3.94, 10.44], "O62": [2.65, 5.5, 11.04], "O63": [4.64, 6.19, 7.99], "O66": [6.58, 0.01, 6.74], "O67": [1.07, 8.8, 6.56], "O68": [2.85, -0.03, 3.33], "O69": [2.47, 0.58, 9.48], "O70": [2.99, 4.01, 8.3], "O74": [7.11, 1.01, 9.2], "O75": [5.6, 3.76, 8.55], "O76": [7.78, 10.33, 8.19], "O77": [4.16, 5.07, 3.78], "O78": [1.39, 3.09, 6.02], "O79": [9.83, 4.41, 2.62], "O80": [8.36, 7.37, 3.85], "O81": [10.16, 5.72, 4.84], "O82": [0.46, 4.64, 9.59], "O83": [10.93, 4.16, 7.53], "O84": [5.5, 10.73, 4.03], "O85": [8.02, 8.38, 1.67], "O86": [9.37, 8.36, 8.68], "O87": [10.82, 3.63, 3.34], "O88": [8.62, 2.85, 7.88], "O89": [1.03, 9.96, 2.45], "Si92": [8.37, 2.32, 6.4], "Si93": [3.74, 7.21, 7.12], "Si97": [6.57, -0.22, 8.36], "Si98": [2.56, 6.85, 0.8], "Si99": [9.53, 6.95, 7.93], "Si100": [2.99, 1.57, 10.69], "Si101": [0.88, 7.6, 7.62], "Si102": [1.49, 4.4, 10.83], "Si103": [8.79, 7.06, 2.27], "Si104": [4.43, 4.56, 7.82], "Si105": [8.65, 6.33, 5.12], "Si106": [8.93, 9.78, 9.26], "Si107": [8.13, 9.87, 0.9], "Ag109": [6.07, 6.62, 0.53]}}, {"charge": "+2", "unpaired_electrons": 1, "carriers": "some trapped elsewhere in the film", "lowest_of_the_charges_tried_at_fermi_levels": "unknown, as one charge has no reliable energy", "formation_energy_in_r2scan_ev": -1.74, "correction_included_in_hse06_ev": 1.2, "bonds_of_the_added_Ag": "O at 2.16, O at 2.23 Å", "atoms_with_most_spin": [{"atom": "O79", "spin": 0.68, "from_the_added_atom_angstrom": 4.6, "bonds": "Hf at 2.13, Hf at 2.16, Hf at 2.39 Å"}, {"atom": "O87", "spin": 0.25, "from_the_added_atom_angstrom": 6.8, "bonds": "Hf at 2.07, Hf at 2.10, Hf at 2.15 Å"}], "other_minima": [{"uncorrected_energy_over_this_in_hse06_ev": 0.09, "unpaired_electrons": 1}], "unpaired_electrons_tried_in_either_method": [1], "starts": {"HSE06": 3, "r²SCAN": 16}, "largest_force_ev_per_angstrom": 0.025, "relaxed_positions_of_atoms_that_moved_over_0.15_angstrom": {"Hf1": [4.68, 9.29, 5.3], "Hf2": [11.36, 11.03, 1.5], "Hf4": [6.32, 2.59, 9.93], "Hf5": [11.15, 3.93, 5.48], "Hf7": [6.93, 9.41, 3.37], "Hf9": [5.44, 0.69, 5.15], "Hf12": [3.7, 7.0, 3.4], "Hf13": [0.01, 5.47, 2.67], "Hf14": [5.9, 4.05, 4.74], "Hf15": [1.14, 3.33, 8.01], "Hf16": [9.69, 3.85, 9.25], "Hf17": [8.99, 1.02, 3.83], "Hf18": [2.83, 3.7, 4.59], "O19": [5.11, 11.04, 8.76], "O20": [6.82, 2.48, 5.81], "O21": [8.09, 9.49, 10.58], "O22": [9.98, 3.25, 11.24], "O23": [4.68, 1.43, 2.16], "O24": [4.48, 2.35, 4.68], "O25": [8.52, 10.69, 4.06], "O28": [5.37, 8.11, 3.49], "O29": [8.7, 7.01, 6.49], "O30": [4.0, 7.1, 1.3], "O31": [2.04, 2.88, 10.44], "O32": [10.05, 10.86, 9.35], "O34": [11.09, 6.78, 7.41], "O35": [1.84, 6.53, 2.27], "O37": [4.41, 4.36, 6.14], "O38": [-0.16, 1.98, 8.72], "O39": [9.39, 2.82, 5.2], "O40": [4.09, 8.82, 7.26], "O41": [4.52, 2.01, 10.51], "O42": [2.23, 6.77, 7.47], "O44": [2.42, 2.6, 3.0], "O45": [0.64, 8.09, 9.13], "O46": [8.87, 2.21, 2.2], "O47": [6.83, 9.18, 5.49], "O48": [9.18, 5.71, 8.85], "O49": [2.45, 1.01, 0.88], "O52": [9.57, 10.41, 1.18], "O53": [10.78, 0.75, 2.94], "O54": [6.89, 1.15, 3.48], "O55": [6.94, 10.55, 1.68], "O56": [10.38, 6.97, 2.13], "O57": [4.02, 11.16, 6.1], "O58": [3.99, 7.21, 5.48], "O59": [7.44, 5.2, 5.09], "O60": [8.16, 5.81, 12.65], "O61": [7.78, 3.93, 10.38], "O62": [2.61, 5.51, 10.99], "O63": [4.65, 6.18, 7.94], "O65": [1.71, 8.09, 0.19], "O66": [6.56, -0.05, 6.71], "O67": [1.09, 8.81, 6.55], "O68": [2.83, -0.01, 3.31], "O69": [2.47, 0.57, 9.45], "O70": [2.98, 4.03, 8.23], "O74": [7.1, 0.98, 9.15], "O75": [5.59, 3.74, 8.5], "O76": [7.76, 10.3, 8.18], "O77": [4.19, 5.08, 3.73], "O78": [1.43, 3.02, 5.97], "O79": [9.68, 4.53, 2.37], "O80": [8.34, 7.26, 3.81], "O81": [10.16, 5.62, 4.78], "O82": [0.45, 4.6, 9.54], "O83": [10.94, 4.09, 7.47], "O84": [5.48, 10.72, 4.0], "O85": [8.06, 8.41, 1.71], "O86": [9.35, 8.34, 8.62], "O87": [11.21, 3.41, 3.45], "O88": [8.61, 2.83, 7.86], "O89": [1.0, 9.98, 2.44], "Si91": [3.09, 1.28, 2.36], "Si92": [8.36, 2.29, 6.39], "Si93": [3.74, 7.22, 7.1], "Si97": [6.56, -0.26, 8.34], "Si98": [2.48, 6.83, 0.79], "Si99": [9.55, 6.92, 7.88], "Si100": [3.01, 1.57, 10.65], "Si101": [0.87, 7.61, 7.61], "Si102": [1.47, 4.38, 10.77], "Si103": [8.78, 7.01, 2.21], "Si105": [8.66, 6.24, 5.07], "Si106": [8.92, 9.74, 9.23], "Si107": [8.11, 9.86, 0.88], "Ag109": [5.98, 6.65, 0.57]}}, {"charge": "+1", "unpaired_electrons": 0, "carriers": "on or beside the defect", "lowest_of_the_charges_tried_at_fermi_levels": "unknown, as one charge has no reliable energy", "formation_energy_in_r2scan_ev": -1.69, "correction_included_in_hse06_ev": 0.45, "bonds_of_the_added_Ag": "O at 2.15, O at 2.19 Å", "other_minima": [{"uncorrected_energy_over_this_in_hse06_ev": 0.46, "unpaired_electrons": 0}], "unpaired_electrons_tried_in_either_method": [0, 2], "starts": {"HSE06": 2, "r²SCAN": 13}, "largest_force_ev_per_angstrom": 0.014, "relaxed_positions_of_atoms_that_moved_over_0.15_angstrom": {"O55": [6.99, 9.25, 1.48], "O79": [8.17, 5.74, 1.23], "Ag109": [6.24, 6.77, 1.07]}}, {"charge": "0", "unpaired_electrons": 1, "carriers": "on or beside the defect", "lowest_of_the_charges_tried_at_fermi_levels": "unknown, as one charge has no reliable energy", "formation_energy_in_r2scan_ev": 1.9, "bonds_of_the_added_Ag": "O at 2.33, Hf at 3.03, Hf at 3.20 Å", "atoms_with_most_spin": [{"atom": "Ag109", "spin": 0.46}], "unpaired_electrons_tried_in_either_method": [1], "starts": {"HSE06": 1, "r²SCAN": 19}, "largest_force_ev_per_angstrom": 0.043, "relaxed_positions_of_atoms_that_moved_over_0.15_angstrom": {"O61": [7.74, 3.84, 10.19], "Ag109": [5.4, 5.41, 0.52]}}, {"charge": "−1", "unpaired_electrons": 0, "carriers": "on or beside the defect", "lowest_of_the_charges_tried_at_fermi_levels": "unknown, as one charge has no reliable energy", "formation_energy_in_r2scan_ev": 5.19, "correction_included_in_hse06_ev": -0.08, "bonds_of_the_added_Ag": "O at 2.47, Hf at 2.88, Hf at 2.92 Å", "unpaired_electrons_tried_in_either_method": [0], "starts": {"HSE06": 1, "r²SCAN": 14}, "largest_force_ev_per_angstrom": 0.015, "relaxed_positions_of_atoms_that_moved_over_0.15_angstrom": {"Hf4": [5.97, 2.72, 10.14], "Hf8": [7.78, 3.85, 1.0], "Hf11": [10.65, 2.62, 1.55], "Hf16": [9.4, 4.32, 9.24], "O23": [4.62, 1.34, 2.37], "O29": [8.82, 7.34, 6.13], "O31": [2.45, 2.83, 10.79], "O34": [10.8, 6.95, 7.73], "O43": [6.68, 1.96, 0.73], "O48": [8.52, 5.86, 8.3], "O50": [6.35, 3.43, 2.77], "O61": [7.73, 3.81, 10.15], "O62": [2.84, 5.51, 11.21], "O74": [6.75, 1.53, 8.73], "O75": [4.73, 3.7, 8.96], "O79": [8.48, 5.61, 1.45], "O83": [11.07, 4.39, 7.36], "O88": [8.9, 2.93, 7.77], "Ag109": [5.25, 5.15, 0.57]}}]}